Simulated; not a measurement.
{"formula": "SrLaInO4", "space_group": "Pca2_1", "property": "point defect", "of": {"defect": "N on O's site", "site": ["O", "4a", 0.0324, 0.9511, 0.69]}, "method": {"name": "HSE06 supercell at one k-point, with the atoms held where r²SCAN left them after a search in PBEsol, and corrected for its size", "program": "VASP 6.6.1, with our DFT code for the band gap and the permittivities, and pydefect 0.10.1 for the correction"}, "notes": ["The remaining notes are on the crystal's structure and ground state.", "The gap in r²SCAN is typically 20 to 30% too narrow, by our tests."], "caution": "Some of these results are doubtful; see the notes after them.", "values": {"host_band_gap_eV": 4.31, "stable_charges": [3, 0, -1], "further_charges_may_be_stable": true, "transition_levels": [{"charges": "+3/0", "above_valence_band_eV": 1.12, "below_conduction_band_eV": 3.18}, {"charges": "0/-1", "above_valence_band_eV": 1.77, "below_conduction_band_eV": 2.54}]}, "structure": {"cell": {"a": 12.557, "b": 5.945, "c": 5.86}, "sites": [["Sr", "4a", 0.1477, 0.2067, 0], ["La", "4a", 0.146, 0.6932, 0.4808], ["In", "4a", 0.0005, 0.2461, 0.4895], ["O", "4a", 0.0281, 0.46, 0.7804], ["O", "4a", 0.0324, 0.9511, 0.69], ["O", "4a", 0.1696, 0.3008, 0.4138], ["O", "4a", 0.1744, 0.7756, 0.0823]], "relaxed_in": "r²SCAN", "starting_structure": "a calculated one from the Materials Project"}, "ground_state": {"method": "r²SCAN", "program": "our DFT code", "energy_above_hull_meV_per_atom": 35, "magnetic_order": "none"}, "notes_on_the_results": {"notes": ["Charges from +3 to −1 were calculated, in a supercell of 112 atoms whose images lie 11.9 Å apart. There, at one mean-value k-point, away from Γ, VASP relaxed 20 defect structures with PBEsol, and then, with r²SCAN, the best at each charge that the defect held. A relaxation stops, often at its first step in the second functional, once it is predicted to gain under 4 meV more in the first or 8 meV in the second, and that gain is counted. One that runs out of steps may have up to 50 meV left. The size correction (after Kumagai and Oba) uses a static permittivity of 17.6 to 17.9 by axis. Of three sites it is on the one that is lowest at a charge of −1, by 0.04 and 0.15 eV in PBEsol. Its other charges were started only there, and on another site its levels may differ. Of the four sites that O has, only three were calculated.", "VASP then ran HSE06 on five of the defect's structures and on the perfect cell, with the atoms held. Those are the states that were stable in r²SCAN or might become so, and the hybrid hasn't tested any other charge. The valence-band top is the perfect cell's highest level, moved by r²SCAN's step from its k-point to the true top, and the gap of 4.3 eV is HSE06's by our DFT code.", "As the Fermi level rises through the gap, the defect's charge goes from +3 to 0, then −1. (+3/0) lies 1.12 eV above the valence-band top and 3.18 eV below the conduction-band bottom. It takes more than one electron at once (negative U), and there the charge +2 lies 1.77 eV higher and +1 lies 0.33 eV higher. (0/−1) lies 1.77 eV above the valence-band top and 2.54 eV below the conduction-band bottom.", "Counting from the valence-band top, the study from r²SCAN's energies, in the same gap, has (+3/0) at 0.95 eV; (0/−1) at 1.80 eV.", "At a charge of −1, it has 2 In at 2.11 Å, 1 La at 2.34 Å and 2 Sr at 2.71 to 2.74 Å, where O had 2 In at 2.15 Å, 1 La at 2.43 Å and 2 Sr at 2.69 to 2.78 Å. At a charge of 0, with one unpaired electron and 76% of the atoms' spin on one N, it has 2 In at 2.18 Å, 1 La at 2.47 Å and 2 Sr at 2.76 to 2.79 Å, where O had 2 In at 2.15 Å, 1 La at 2.43 Å and 2 Sr at 2.69 to 2.78 Å. At a charge of +3, it has 2 O at 1.42 to 1.49 Å, 1 In at 2.12 Å, 1 La at 2.57 Å and 1 Sr at 2.90 Å, where O had 2 In at 2.15 Å, 1 La at 2.43 Å and 2 Sr at 2.69 to 2.78 Å (of which 1 Sr is now 4.04 Å away and 1 In is now 3.93 Å away), and lies 1.7 Å off the site, and one O atom has moved 0.8 Å off its site.", "No charge more positive than +3 was calculated, though it may reach one, so a level may be missing. Only the nearest neighbours are listed, so longer bonds may be left out.", "HSE06 often makes so wide a gap too narrow, by a few tenths of an eV or, in the widest, by over 2 eV, so levels may lie further from one edge or both than is given, and one just inside the true gap may be missed."], "on_the_method": {"known_error": "Only two deep acceptors' levels were checked, which were 0.06 and 0.13 eV deeper than measured."}}, "run_times": {"this_property": ["Our DFT code, r²SCAN single point (28 atoms, 24 k-points): 27 s on 4 vCPUs (Intel Xeon 6975P-C).", "Our DFT code, HSE06 single point with band energies (28 atoms, 18 k-points, bands at 1 k-point): 2.5 min on 16 vCPUs (AMD EPYC).", "Our DFT code, r²SCAN single point with band energies (28 atoms, 75 k-points, bands at 4 k-points): 16 s on 4 vCPUs (AMD EPYC 9R05).", "Our DFT code, r²SCAN DFPT Γ-point phonons, permittivity and Born charges with their ground state (28 atoms, 24 k-points, further k-points of its own for the field's response): 7.1 min on 4 vCPUs (Intel Xeon 6975P-C).", "pydefect, finite-size charge corrections, 27 runs: 2 to 3 s each on 4 vCPUs, summing to 63 s.", "Its runs, timed or not, include those on the perfect crystal, and the semilocal search for the defect's structures."]}}